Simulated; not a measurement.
{"formula": "MgPd12Bi3", "space_group": "P4/mmm", "property": "orbital make-up of the electronic states", "method": {"name": "r²SCAN, with Löwdin's projections of the states", "program": "our DFT code", "known_error": "In our tests on 61 crystals, our DFT code and VASP agreed within 0.05 eV on a centre and 1 point on a share nine times in ten, but another choice of orbitals often changes a share by 10 to 60% of itself, and typically moves a centre by 0.1 eV, or by 0.3 for an early metal's d and 0.7 for a metal's p."}, "notes": ["Our DFT code projects the states on free atoms' orbitals, made orthogonal by Löwdin's method, and our own script averages over energy, so counts and shares are approximate.", "A shell's centre is the mean energy of the middle 80% of its filled states, over all its element's atoms, and its marks are the means around their 10% and 90% points. Its count includes its share of the bonds, so a formally empty shell has one too.", "Energies are from the Fermi level, and states are counted down to −12 eV, or −17 for Bi 6s and Bi 6p. A shell may have gaps between its marks, so its centre is a mean and needn't be a level. Weight in a distant band can pull a mark far out, and the centre too.", "Densities of states are of both spins, and are converged to about 5%, except beside narrow peaks and in dips. Those at the Fermi level are averaged over about 0.1 eV, so beside a steep edge they take in its tail.", "The rest of the states lies in shells that aren't named, such as most elements' outer s, or in no orbital, as between the atoms. Most metals' empty p shells aren't projected on, so their neighbours' counts and shares take in part of that weight.", "These states are calculated without spin–orbit coupling, which would split Bi 6p."], "values": {"filled_shells": {"Pd 4d": {"electrons_per_atom": 9.4, "centre_eV": -2.84, "lower_mark_eV": -4.7, "upper_mark_eV": -1.2}, "Bi 6s": {"electrons_per_atom": 1.7, "centre_eV": -11.45, "lower_mark_eV": -12.8, "upper_mark_eV": -2.5}, "Bi 6p": {"electrons_per_atom": 2.9, "centre_eV": -4.78, "lower_mark_eV": -6.3, "upper_mark_eV": -1.5}}, "states_at_the_fermi_level_per_eV_per_atom": 0.25, "mean_states_per_eV_per_atom_in_ranges_from_the_fermi_level": {"−1.5 to 0 eV": 0.8, "−0.3 to 0 eV": 0.18, "0 to 0.3 eV": 0.5, "0 to 1.5 eV": 0.42}, "shares_at_the_fermi_level_percent": {"Pd 4d": 57, "Bi 6p": 28, "Bi 6s": 2, "the rest": 13}, "states_at_the_fermi_level_per_eV_per_atom_of_its_element": {"Pd 4d": 0.19, "Bi 6s": 0.025, "Bi 6p": 0.37}}, "structure": {"cell": {"a": 4.067, "c": 16.167}, "sites": [["Mg", "1a", 0, 0, 0], ["Pd", "1c", 0.5, 0.5, 0], ["Pd", "1d", 0.5, 0.5, 0.5], ["Pd", "2h", 0.5, 0.5, 0.25], ["Pd", "4i", 0, 0.5, 0.1178], ["Pd", "4i", 0, 0.5, 0.373], ["Bi", "1b", 0, 0, 0.5], ["Bi", "2g", 0, 0, 0.2379]], "relaxed_in": "r²SCAN", "starting_structure": "a calculated one from the Alexandria database"}, "ground_state": {"method": "r²SCAN", "program": "our DFT code", "energy_above_hull_meV_per_atom": 3, "magnetic_order": "none"}, "notes_on_the_results": {"notes": ["Within 1.5 eV of the Fermi level the density of states, per eV and atom and averaged over about 0.1 eV, is highest (1.72) at the lower end of that range. Within 1.5 eV of the Fermi level it is lowest (0.17) at −0.15 eV."]}, "run_times": {"this_property": ["Our DFT code, r²SCAN single point with density of states (16 atoms, 243 k-points, 1,024-point k-mesh for the density of states): 32 s on 16 vCPUs (AMD EPYC)."]}}